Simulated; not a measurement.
{"formula": "Ba2AuSnSe5", "space_group": "Cmc2_1", "property": "electric field gradients and quadrupole couplings", "method": {"name": "r²SCAN+rVV10", "program": "dft", "known_error": "These runs use's own PAW data, which differ from the ground state's."}, "notes": ["The gradients are for atoms at rest. Vzz is the tensor's principal value of largest size. A coupling is the size of eQVzz/h, for the isotope's tabulated quadrupole moment Q (Stone, IAEA, INDC(NDS)-0833, 2021). A site's number counts its element's sites in the structure's order.", "Spin–orbit coupling is left out, which can move the gradients at and beside Au and Sn. In our tests it moved some heavy elements' by next to nothing, and Bi's in Bi₂Se₃ by over half."], "caution": "Some of these results are doubtful; see the notes after them.", "structure": {"cell": {"a": 4.103, "b": 19.669, "c": 12.68}, "sites": [["Ba", "4a", 0, 0.1204, 0], ["Ba", "4a", 0, 0.1228, 0.3962], ["Au", "4a", 0, 0.4557, 0.1155], ["Sn", "4a", 0, 0.2179, 0.698], ["Se", "4a", 0, 0.0782, 0.7184], ["Se", "4a", 0, 0.286, 0.0505], ["Se", "4a", 0, 0.2883, 0.3442], ["Se", "4a", 0, 0.3521, 0.6981], ["Se", "4a", 0, 0.4984, 0.4354]], "relaxed_in": "r²SCAN+rVV10", "starting_structure": "a calculated one from the Alexandria database"}, "values": {"sites": {"Ba1": {"Vzz_1e21_V_per_m2": -7.1, "asymmetry": 0.47, "isotope": "137Ba", "quadrupole_coupling_size_MHz": 40.5, "highest_NQR_line_MHz": 21.0}, "Ba2": {"Vzz_1e21_V_per_m2": -5.83, "asymmetry": 0.64, "isotope": "137Ba", "quadrupole_coupling_size_MHz": 33.3, "highest_NQR_line_MHz": 17.7}, "Au": {"Vzz_1e21_V_per_m2": 27.7, "asymmetry": 0.99, "isotope": "197Au", "quadrupole_coupling_size_MHz": 366, "highest_NQR_line_MHz": 211}, "Sn": {"Vzz_1e21_V_per_m2": -6.61, "asymmetry": 0.34}, "Se1": {"Vzz_1e21_V_per_m2": -19.4, "asymmetry": 0.8}, "Se2": {"Vzz_1e21_V_per_m2": -23.4, "asymmetry": 0.64}, "Se3": {"Vzz_1e21_V_per_m2": -21.6, "asymmetry": 0.54}, "Se4": {"Vzz_1e21_V_per_m2": 31.1, "asymmetry": 0.21}, "Se5": {"Vzz_1e21_V_per_m2": 20.2, "asymmetry": 0.62}}}, "ground_state": {"method": "r²SCAN+rVV10", "program": "dft", "energy_above_hull_meV_per_atom": null, "magnetic_order": "none"}, "notes_on_the_results": {"notes": ["By Löwdin's projections in the DFT code, Au's d orbitals hold 9.60 electrons, and dxy + dx²−y² − (dxz + dyz)/2 − dz² is −0.19, with z along the axis of Vzz. These counts move charge from anions to cations, so they compare only between sites with like neighbours, and to about 0.03 electron. A positive imbalance makes Vzz more positive, but uneven p orbitals, which aren't counted, often outweigh it.", "The gradient at Au is less sure than the known error says. Those of linear gold(I) were 11 to 38% too small, and those of square-planar gold(III) up to 1.9 mm/s off, most of all where the measured one is near zero.", "At Ba1, Ba2, Sn, Se1, Se2, Se3, Se4 and Se5, a coarser mesh of k-points may change the gradient by up to a quarter, or by 0.04 × 10²¹ V/m² where it is small.", "Where the asymmetry is near 1, Vzz's sign and axis say little.", "The remaining notes are on the crystal's structure and ground state.", "We don't give the energy above the hull, which is in doubt."]}, "run_times": {"this_property": ["r²SCAN+rVV10 single point with electric field gradients (18 atoms, 432 k-points): 52 s on 16 vCPUs (Intel Xeon).", "r²SCAN+rVV10 single point with electric field gradients on a coarser k-mesh as a check (18 atoms, 180 k-points): 4.9 min on 4 vCPUs (Intel Xeon).", "r²SCAN+rVV10 single point (18 atoms, 180 k-points): 71 s on 16 vCPUs (Intel Xeon).", "Together these used 52 vCPU-minutes."]}}